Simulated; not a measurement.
{"formula": "Ag2BiGaS4", "space_group": "Pmn2_1", "property": "effective masses", "method": {"name": "r²SCAN without spin–orbit coupling or phonons, as the bare bands' conductivity masses, averaged over each edge's carriers at 300 K", "program": "The DFT code and BoltzTraP2 26.3.1", "known_error": "Without spin–orbit coupling, masses in compounds of Tl, Pb, Bi, Po or At can be far off, and in our tests on two lead chalcogenides were about four times the measured ones or more."}, "notes": ["A carrier's mass is the harmonic mean over directions.", "The distance to the next band is the least at one k-point, among the states within 0.1 eV of the edge.", "Spin–orbit coupling on its heavy atoms can change the masses markedly.", "Coordinates of k are in the reciprocal axes of the conventional cell.", "The remaining notes are on the crystal's structure and ground state.", "r²SCAN puts Cu's and Ag's filled d levels too high, so such a compound's gap is typically 0.6 to 1.1 eV too narrow, and can close.", "With spin–orbit coupling a gap in r²SCAN is usually too narrow, so it needn't be nearer the real one than the gap without."], "caution": "Some of these results are doubtful; see the notes after them.", "values": {"electron_mass_mₑ": 0.54, "electron_masses_by_direction_mₑ": {"along c": 0.38, "along a": 0.55, "along b": 0.95}, "electron_density_of_states_mass_mₑ": 0.89, "effective_density_of_conduction_states_at_300_K_per_cm3": 2.1e+19, "conduction_bottom_at": "near k = (0, 0.5, 0.39)", "distance_to_the_next_conduction_band_eV": 0.04, "hole_mass_mₑ": 1.0, "hole_masses_by_direction_mₑ": {"along a": 0.77, "along b": 0.88, "along c": 1.8}, "hole_density_of_states_mass_mₑ": 1.6, "effective_density_of_valence_states_at_300_K_per_cm3": 5e+19, "valence_top_at": "zone-boundary point k = (0, 0.5, 0)", "distance_to_the_next_valence_band_eV": 0.0}, "structure": {"cell": {"a": 8.981, "b": 6.713, "c": 6.372}, "sites": [["Ag", "4b", 0.2525, 0.1904, 0], ["Bi", "2a", 0, 0.2894, 0.478], ["Ga", "2a", 0, 0.6644, 0.9985], ["S", "2a", 0, 0.3396, 0.8871], ["S", "2a", 0, 0.6616, 0.3638], ["S", "4b", 0.2084, 0.8213, 0.8944]], "relaxed_in": "r²SCAN", "starting_structure": "a calculated one from the Alexandria database"}, "ground_state": {"method": "r²SCAN", "program": "dft", "energy_above_hull_meV_per_atom": 54, "magnetic_order": "none"}, "notes_on_the_results": {"notes": ["HSE06 puts the valence top at zone-boundary point k = (0.5, 0.5, 0.5), so the holes' masses may differ from these."]}, "run_times": {"this_property": ["r²SCAN single point with band energies, 6 runs (16 atoms, 24 k-points): from 12 s (bands at 36 k-points) to 51 s (bands at 320 k-points) on 16 vCPUs (AMD EPYC), summing to 3.9 min.", "r²SCAN single point with band energies (16 atoms, 24 k-points, bands at 1 k-point): 17 s on 4 vCPUs (AMD EPYC).", "BoltzTraP2, band interpolation and Boltzmann transport (16 atoms, 6 bands, 701 irreducible k-points): 15 s on 4 vCPUs (AMD EPYC).", "Together these used 64 vCPU-minutes."]}}